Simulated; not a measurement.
{"formula": "YNiGe3", "space_group": "Cmmm", "property": "a calculation that gave no result", "of": {"calculation": "a search for hops in a learned potential", "settings": {"ion": "Ge", "by": "vacancy"}}, "method": {"name": "a search for hops in a learned potential, for the crystal as relaxed in r²SCAN", "program": "UPET 0.3.1, and the DFT code"}, "structure": {"cell": {"a": 4.073, "b": 21.48, "c": 4.082}, "sites": [["Y", "4i", 0, 0.1685, 0], ["Ni", "4j", 0, 0.39, 0.5], ["Ge", "4i", 0, 0.4428, 0], ["Ge", "4j", 0, 0.0574, 0.5], ["Ge", "4j", 0, 0.2837, 0.5]], "relaxed_in": "r²SCAN", "starting_structure": "a calculated one from the Materials Project"}, "ground_state": {"method": "r²SCAN", "program": "dft", "energy_above_hull_meV_per_atom": 0, "magnetic_order": "none"}, "notes_on_the_results": {"notes": ["No barrier is given for Ge by vacancies in all three directions, since the lowest path that was found between Ge's own sites needs a hop of 3.98 Å, while Ni's lie 2.28 Å from them, so that a cycle of jumps through those, which isn't tried, may be lower. So DFT had no sound path to calculate. The search ran in the learned potential PET-MAD, in a supercell of 90 atoms that repeats every 12.2 Å, with the crystal's lattice held. The vacancy and its saddles were then relaxed again in a cell of 270 atoms (17.3 Å), whose energies are given. The vacancy is lowest at Ge3. It is 0.40 eV higher at Ge2 and 0.41 eV higher at Ge1. Energies are counted from the vacancy's lowest form. The vacancy's lowest hops are one from Ge3 to Ge3, of 2.50 Å in the ab plane, with its saddle at 0.57 eV; one from Ge2 to Ge1, of 2.88 Å along ⟨101⟩, at 0.76 eV; one from Ge1 to Ge1, of 2.46 Å along b, at 1.00 eV; one from Ge2 to Ge2, of 2.47 Å along b, at 1.01 eV; one from Ge2 to Ge1, of 3.79 Å, at 2.42 eV. Of 21 candidate hops, 12 were followed to a saddle. The search dropped 2 of the 21 beforehand, for lying over about 5 eV halfway or for sliding to another resting place. As the potential relaxes them, without DFT, the hops that it followed to a saddle cross the crystal in all three directions at 3.44 eV, which fails a check and may be far off. That figure doesn't count as a value. Every barrier, place, length and energy here, but the perfect crystal's, comes from structures that the learned potential relaxed and DFT didn't. In the supercell the potential has 0.60 eV for the saddle that limits its own easiest path, and on the same structures, with no atom moved, a second potential, PET-OMat, has 0.45 eV."]}, "run_times": {"this_calculation": ["The learned potential PET-MAD, relaxations and nudged elastic bands for a vacancy's hops, then single points of the smaller cell in PET-OMat (89 atoms, at least 12 paths, minima and saddles relaxed again with 269 atoms): 21 min on 16 vCPUs (AMD EPYC)."]}}